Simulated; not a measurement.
{"formula": "Ba4Ru3O10", "space_group": "Cmce", "property": "phonon spectrum", "method": {"name": "harmonic phonons by finite displacements in r²SCAN", "program": "The DFT code for the forces and phonopy 4.13 for the interpolation, with our own scripts for the force constants and sums", "known_error": "In our tests of r²SCAN on magnetic insulators, mostly with a U, the highest optical frequency at Γ, without any longitudinal shift, was typically 1% from the measured one and at worst 35% (17 crystals), and the entropy, which lacks the spins' part, up to 22% too low (4)."}, "notes": ["The force constants are from frozen waves at 6 distinct wavevectors, on a superlattice that is at least 11 Å across.", "The LO–TO splitting is from Born charges and ε∞ found by perturbation theory with PBEsol+U, on the crystal as relaxed in PBEsol+U, with a U of 3.5 eV on Ru, so the longitudinal modes and the highest frequency are less sure than the rest.", "The optical frequencies at Γ are without the shift of the longitudinal modes.", "The sums over the modes are given whether or not the crystal survives to each temperature, and leave out anharmonicity, thermal expansion and the spins' part.", "An instability between the calculated wavevectors could be missed, as could a weak one to a uniform strain.", "The Debye temperature is that of a Debye spectrum with the same mean frequency, and can lie far from the usual one, which rests on the sound waves.", "The dispersion's lines are in the reciprocal axes of the conventional cell, and run from Γ up to the wave that doubles the primitive cell. A point with * is interpolated, which is least sure for the lowest branches, and can make a real mode imaginary. At ζ = 0 the longitudinal modes have their shift for that direction. Only the lowest and the highest modes are listed, and … stands for the rest.", "Wavevectors q are in the reciprocal axes of the conventional cell. After ≡ comes the shortest equivalent one.", "The remaining notes are on the crystal's structure and ground state.", "r²SCAN can choose the wrong magnetic order, or give one to a crystal that really has none."], "caution": "The crystal's structure or ground state is in some doubt; see the notes after the results.", "structure": {"cell": {"a": 5.78, "b": 13.27, "c": 13.106}, "sites": [["Ba", "8f", 0, 0.0352, 0.3619], ["Ba", "8f", 0, 0.2385, 0.1112], ["Ru", "4a", 0, 0, 0], ["Ru", "8f", 0, 0.124, 0.8509], ["O", "8e", 0.25, 0.3777, 0.25], ["O", "8f", 0, 0.0338, 0.1533], ["O", "8f", 0, 0.2319, 0.3535], ["O", "16g", 0.2295, 0.1115, 0.9638]], "relaxed_in": "r²SCAN", "starting_structure": "a calculated one from the Materials Project"}, "values": {"has_imaginary_modes": false, "highest_frequency_cm-1": 749, "optical_frequencies_at_gamma_cm-1": [53, 55, 62, 62, 62, 63, 70, 74, 86, 88, 92, 98, 99, 99, 102, 108, 108, 108, 109, 109, 119, 120, 120, 124, 125, 134, 139, 139, 139, 141, 142, 143, 150, 158, 164, 186, 189, 192, 199, 201, 222, 240, 240, 240, 245, 248, 249, 255, 257, 270, 284, 292, 294, 297, 297, 306, 308, 322, 324, 329, 338, 342, 344, 352, 353, 368, 370, 405, 406, 413, 421, 429, 430, 440, 448, 451, 454, 454, 454, 475, 490, 497, 504, 505, 506, 514, 515, 531, 550, 556, 578, 580, 601, 607, 641, 649, 649, 651, 705], "highest_longitudinal_frequency_at_gamma_cm-1": 749, "frequencies_at_zone_boundary_cm-1": {"q = (0, 0, 1/2)": [32, 32, 34, 34, 54, 54, 67, 67, 72, 72, 78, 78, 84, 84, 99, 99, 102, 102, 103, 103, 112, 112, 118, 118, 121, 121, 122, 122, 130, 130, 138, 138, 143, 143, 155, 155, 171, 171, 182, 182, 191, 191, 208, 208, 236, 236, 248, 248, 259, 259, 267, 267, 275, 275, 285, 285, 302, 302, 304, 304, 324, 324, 335, 335, 346, 346, 350, 350, 369, 369, 408, 408, 420, 420, 428, 428, 448, 448, 451, 451, 455, 455, 487, 487, 506, 506, 506, 506, 526, 526, 552, 552, 571, 571, 588, 588, 629, 629, 649, 649, 702, 702], "q = (1, 0, 0) ≡ (0, 1, 0)": [51, 52, 57, 57, 58, 60, 62, 80, 85, 85, 87, 89, 90, 94, 97, 99, 102, 102, 104, 106, 106, 107, 109, 112, 117, 119, 121, 123, 124, 128, 131, 135, 137, 138, 145, 155, 160, 163, 188, 195, 198, 201, 203, 221, 233, 241, 245, 247, 251, 252, 256, 259, 272, 286, 294, 299, 299, 302, 309, 314, 317, 318, 329, 336, 341, 342, 345, 359, 366, 369, 397, 403, 411, 417, 428, 429, 440, 447, 455, 460, 460, 466, 474, 492, 501, 509, 510, 517, 518, 528, 532, 534, 559, 569, 599, 601, 648, 648, 649, 660, 665, 704], "q = (1, 0, 1/2) ≡ (0, 1, 1/2)": [53, 53, 58, 58, 61, 61, 67, 67, 79, 79, 91, 91, 92, 92, 97, 97, 99, 99, 104, 104, 109, 109, 110, 110, 114, 114, 121, 121, 131, 131, 131, 131, 146, 146, 147, 147, 170, 170, 170, 170, 203, 203, 210, 210, 242, 242, 242, 242, 257, 257, 268, 268, 276, 276, 286, 286, 308, 308, 310, 310, 318, 318, 333, 333, 339, 339, 352, 352, 369, 369, 405, 405, 414, 414, 428, 428, 448, 448, 460, 460, 463, 463, 485, 485, 503, 503, 514, 514, 528, 528, 531, 531, 560, 560, 600, 600, 646, 646, 649, 649, 697, 697], "q = (1/2, 1/2, 0)": [54, 54, 65, 65, 72, 72, 77, 77, 84, 84, 87, 87, 90, 90, 91, 91, 100, 100, 105, 105, 111, 111, 117, 117, 123, 123, 130, 130, 136, 136, 143, 143, 160, 160, 166, 166, 178, 178, 193, 193, 198, 198, 200, 200, 238, 238, 252, 252, 259, 259, 261, 261, 280, 280, 284, 284, 313, 313, 326, 326, 328, 328, 336, 336, 351, 351, 354, 354, 362, 362, 408, 408, 411, 411, 438, 438, 445, 445, 450, 450, 454, 454, 487, 487, 500, 500, 514, 514, 527, 527, 549, 549, 556, 556, 591, 591, 611, 611, 651, 651, 697, 697], "q = (1/2, 1/2, 1/2)": [57, 57, 63, 63, 75, 75, 79, 79, 83, 83, 85, 85, 89, 89, 90, 90, 96, 96, 106, 106, 112, 112, 122, 122, 124, 124, 132, 132, 134, 134, 143, 143, 150, 150, 166, 166, 185, 185, 189, 189, 193, 193, 216, 216, 235, 235, 244, 244, 251, 251, 275, 275, 276, 276, 285, 285, 312, 312, 326, 326, 332, 332, 334, 334, 348, 348, 356, 356, 361, 361, 409, 409, 409, 409, 435, 435, 449, 449, 450, 450, 456, 456, 486, 486, 500, 500, 520, 520, 521, 521, 551, 551, 552, 552, 590, 590, 611, 611, 651, 651, 697, 697]}, "dispersion_cm-1": {"(ζ, 0, 0)": {"ζ = 0": [0, 0, 0, 53, 55, 62, 62, 62, 63, 70, 74, 86, 88, 92, 98, 99, 99, 102, "…", 641, 649, 651, 705, 706], "ζ = 1/2*": [52, 59, 62, 66, 70, 71, 77, 77, 82, 82, 84, 89, 91, 91, 93, 96, "…", 616, 650, 652, 694, 699], "ζ = 1": [51, 52, 55, 57, 58, 58, 62, 80, 85, 85, 87, 88, 90, 94, 97, "…", 648, 649, 660, 665, 704]}, "(0, ζ, 0)": {"ζ = 0": [0, 0, 0, 53, 55, 62, 62, 63, 65, 70, 74, 86, 88, 92, 98, 99, 99, "…", 649, 649, 651, 677, 705], "ζ = 1/2*": [32, 32, 54, 56, 58, 59, 61, 69, 70, 80, 82, 88, 90, 91, 96, "…", 648, 649, 656, 671, 704], "ζ = 1": [51, 52, 57, 57, 58, 60, 62, 80, 85, 85, 87, 89, 90, 94, 97, "…", 648, 648, 649, 660, 665, 704]}, "(0, 0, ζ)": {"ζ = 0": [0, 0, 0, 53, 58, 62, 62, 62, 63, 70, 74, 86, 88, 98, 99, 99, 99, 102, "…", 641, 649, 649, 705, 749], "ζ = 1/4*": [16, 17, 30, 45, 49, 61, 63, 66, 69, 72, 77, 83, 85, 90, 99, "…", 638, 649, 649, 700, 730], "ζ = 1/2": [32, 32, 34, 34, 54, 54, 67, 67, 72, 72, 78, 78, 84, 84, 99, 99, 101, 101, 103, 103, 112, 112, 118, 118, 121, 121, 122, 122, 130, 130, "…", 571, 571, 588, 588, 629, 629, 649, 649, 702, 702]}}, "density_of_states": {"bin_width_cm-1": 40, "percent_of_modes": [0, 8, 16, 10, 6, 4, 8, 6, 8, 2, 6, 6, 6, 5, 2, 2, 2, 2, 0]}, "mean_frequency_cm-1": 291, "mean_frequency_by_element_cm-1": {"Ba": 98, "Ru": 254, "O": 379}, "debye_temperature_of_the_mean_frequency_K": 558, "widest_gap_cm-1": 27, "branch_groups": [{"branches": 70, "range_cm-1": [0, 370], "kinetic_energy_percent": {"O": 45, "Ba": 34, "Ru": 21}}, {"branches": 32, "range_cm-1": [397, 749], "kinetic_energy_percent": {"O": 90}}], "zero_point_energy_meV_per_atom": 54.1, "vibrational_free_energy_meV_per_atom": {"50 K": 54, "100 K": 51, "200 K": 38, "298 K": 16, "600 K": -88, "1000 K": -283}, "vibrational_entropy_J_per_K_mol_atoms": {"50 K": 2.5, "100 K": 7.7, "200 K": 17.3, "298 K": 24.8, "600 K": 40.5, "1000 K": 52.8}, "isochoric_heat_capacity_J_per_K_mol_atoms": {"50 K": 4.9, "100 K": 10.4, "200 K": 17.2, "298 K": 20.5, "600 K": 23.6, "1000 K": 24.5}, "isochoric_specific_heat_at_298_K_J_per_g_K": 0.345, "mean_on_site_force_constant_N_per_m": {"Ba": 88, "Ru": 505, "O": 160}, "rms_displacement_along_one_axis_at_298_K_Å": {"Ba": 0.09, "Ru": 0.063, "O": 0.097}, "rms_displacement_along_one_axis_at_0_K_Å": {"Ba": 0.038, "Ru": 0.031, "O": 0.06}, "rms_displacement_by_axis_at_298_K_Å": {"Ba": {"a": 0.085, "b": 0.079, "c": 0.104}, "Ru": {"a": 0.062, "b": 0.065, "c": 0.063}, "O": {"a": 0.096, "b": 0.094, "c": 0.1}}}, "measured": ["Measured: Debye temperature 317 K (polycrystal, calorimetric, heat capacity)."], "ground_state": {"method": "r²SCAN", "program": "dft", "energy_above_hull_meV_per_atom": 0, "magnetic_order": "antiferromagnetic"}, "notes_on_the_results": {"notes": ["The zone's boundary is listed only where a wave doubles the cell. The softest mode there has 56% of its kinetic energy on Ba, 28% on Ru and 16% on O, and moves the atoms mostly along a. O moves furthest.", "The forces are those of its calculated antiferromagnetic order at 0 K.", "The remaining notes are on the crystal's structure and ground state.", "Without a U, the gap in r²SCAN of a compound with moments on an open d shell can be several times too narrow.", "The ground state leaves out spin–orbit coupling, which is strong on Ru, and can change or remove the moments, and with them the order and any gap."]}, "run_times": {"this_property": ["r²SCAN single point, 137 runs (spin-polarised): from 92 s (34 atoms, 128 k-points) to 6.1 min (68 atoms, 64 k-points) on 16 vCPUs (AMD EPYC), summing to 9.4 h.", "PBEsol+U single point, 2 runs (34 atoms, 24 k-points, spin-polarised): 65 to 68 s each on 4 vCPUs.", "PBEsol+U single point, 2 runs (34 atoms, spin-polarised): 43 s (80 k-points) and 49 s (96 k-points) on 16 vCPUs (AMD EPYC).", "PBEsol+U search for the lowest filling of the orbitals (34 atoms, 12 k-points, spin-polarised, light settings): 8.9 min on 4 vCPUs (AMD EPYC).", "PBEsol+U relaxation (34 atoms, 48 k-points, spin-polarised, 7 steps): 60 s on 16 vCPUs (AMD EPYC).", "PBEsol+U single point with band energies, 2 runs (34 atoms, 80 k-points, spin-polarised): 48 s (bands at 21 k-points) and 78 s (bands at 72 k-points) on 16 vCPUs (AMD EPYC).", "PBEsol+U DFPT permittivity and Born charges with their ground state (34 atoms, 48 k-points, 256-point k-mesh for the field's response in a reduced basis, spin-polarised): 26 min on 32 vCPUs (AMD EPYC).", "phonopy, phonon spectrum and thermal properties from given force constants (34 atoms): 11 s on 4 vCPUs (AMD EPYC).", "phonopy, phonon density of states from given force constants (34 atoms): 3 s on 4 vCPUs (AMD EPYC).", "phonopy, phonon dispersion from given force constants (34 atoms): 2 s on 4 vCPUs (AMD EPYC).", "Together these used 166 vCPU-hours."]}}